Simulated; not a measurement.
{"formula": "La2Cu3Ga", "space_group": "Fmmm", "property": "surface energy and work function", "of": {"face": "(0 0 1)", "terminations": ["half a plane of CuGa, with 2 Cu at 1.26 Å beneath it as cut", "half a plane of CuGa, with 2 La at 1.27 Å beneath it as cut"]}, "method": {"name": "r²SCAN on a slab", "program": "dft", "known_error": "In our r²SCAN tests, work functions were 0.2 eV too low on average and up to 0.7 (37 faces of 16 crystals), and five elements' mean surface energies within 21% of measurement; compounds' are untested."}, "notes": ["The surface stress is rough: in our test on one face of a metal, it went from 0.8 to 1.9 N/m with the mesh and the thickness.", "The cut leaves half of one plane on each side, and a face that ends in a whole plane can have very different values.", "The cut breaks 20.3 La–Cu (3.16 to 3.22 Å), 8.7 La–Ga (3.21 to 3.24 Å), 5.8 Cu–Ga (2.47 to 2.53 Å) and 2.9 Cu–Cu (2.52 Å) bonds per nm², for the two new faces together.", "The slab's two sides differ, so its energy and stress are their means, and any pair of numbers is in the order of the terminations.", "The slab is bare and stoichiometric. A learned potential (PET-OMat) chose its cut and starting positions, from which r²SCAN relaxed it, with its middle held. A reconstruction may have been missed, and no other thickness was tried."], "values": {"mean_surface_energy_J_per_m2": 1.23, "work_function_eV": [3.95, 3.47], "mean_tensile_surface_stress_averaged_over_directions_N_per_m": 0.7, "outer_atoms_move_out_from_slab_middle_A": [{"Cu": -0.19, "Ga": -0.07}, {"Cu": -0.21, "Ga": -0.14}]}, "structure": {"cell": {"a": 7.973, "b": 8.632, "c": 15.084}, "sites": [["La", "8f", 0.25, 0.25, 0.25], ["La", "8g", 0.2381, 0, 0], ["Cu", "8i", 0, 0, 0.1675], ["Cu", "16m", 0, 0.2482, 0.4173], ["Ga", "8i", 0, 0, 0.3353]], "relaxed_in": "r²SCAN", "starting_structure": "a calculated one from the Alexandria database", "slab": {"atoms": 48, "thickness_A": 15.1, "surface_cell": {"a": 5.88, "b": 11.75, "gamma": 85.5}}}, "ground_state": {"method": "r²SCAN", "program": "dft", "energy_above_hull_meV_per_atom": 37, "magnetic_order": "none"}, "notes_on_the_results": {"notes": ["Relaxing forms new Cu–Ga bonds of 2.46 Å in place of severed ones.", "Another cut of this face gives 1.24 J/m², as the mean of its two sides."]}, "run_times": {"this_property": ["The learned potential PET-OMat, first guess at the structure, which DFT may not use (12 atoms): 12 s on 4 vCPUs (Intel Xeon).", "The learned potential PET-OMat, screening and relaxations of candidate slabs, 3 runs (at most 112 atoms): from 54 s (1 face) to 4.0 min (13 faces) on 16 vCPUs, summing to 6.1 min.", "r²SCAN relaxation in a fixed cell, 5 runs (cell with vacuum): from 3.6 min (24 atoms, 35 k-points, 4 steps) to 44 min (48 atoms, 28 k-points, 6 steps) on 16 vCPUs, summing to 91 min.", "r²SCAN single point, 9 runs: from 70 s (12 atoms, 784 k-points) to 17 min (48 atoms, 50 k-points, cell with vacuum) on 16 vCPUs, summing to 46 min.", "Together these used 38 vCPU-hours.", "These runs were for 5 cuts of its faces together."]}}